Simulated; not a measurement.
{"formula": "AgIn3", "space_group": "P4/mmm", "property": "orbital make-up of the electronic states", "method": {"name": "r²SCAN, with Löwdin's projections of the states", "program": "our DFT code", "known_error": "In our tests on 61 crystals, our DFT code and VASP agreed within 0.05 eV on a centre and 1 point on a share nine times in ten, but another choice of orbitals often changes a share by 10 to 60% of itself, and typically moves a centre by 0.1 eV, or by 0.3 for an early metal's d and 0.7 for a metal's p."}, "notes": ["Our DFT code projects the states on free atoms' orbitals, made orthogonal by Löwdin's method, and our own script averages over energy, so counts and shares are approximate.", "A shell's centre is the mean energy of the middle 80% of its filled states, over all its element's atoms, and its marks are the means around their 10% and 90% points. Its count includes its share of the bonds, so a formally empty shell has one too.", "Energies are from the Fermi level, and states are counted down to −12 eV, or −17 for In 5s and In 5p. A shell may have gaps between its marks, so its centre is a mean and needn't be a level. Weight in a distant band can pull a mark far out, and the centre too.", "Densities of states are of both spins, and are converged to about 5%, except beside narrow peaks and in dips. Those at the Fermi level are averaged over about 0.1 eV, so beside a steep edge they take in its tail.", "The rest of the states lies in shells that aren't named, such as most elements' outer s, or in no orbital, as between the atoms. Most metals' empty p shells aren't projected on, so their neighbours' counts and shares take in part of that weight.", "These states are calculated without spin–orbit coupling, which would split In 5p."], "structure": {"cell": {"a": 3.248, "c": 8.806}, "sites": [["Ag", "1a", 0, 0, 0], ["In", "1b", 0, 0, 0.5], ["In", "2h", 0.5, 0.5, 0.2204]], "relaxed_in": "r²SCAN", "starting_structure": "a calculated one from the Alexandria database"}, "values": {"filled_shells": {"Ag 4d": {"electrons_per_atom": 9.8, "centre_eV": -5.26, "lower_mark_eV": -6.2, "upper_mark_eV": -4.3}, "In 5s": {"electrons_per_atom": 1.3, "centre_eV": -4.79, "lower_mark_eV": -8.5, "upper_mark_eV": -1.0}, "In 5p": {"electrons_per_atom": 1.9, "centre_eV": -3.61, "lower_mark_eV": -7.7, "upper_mark_eV": -0.6}}, "states_at_the_fermi_level_per_eV_per_atom": 0.36, "mean_states_per_eV_per_atom_in_ranges_from_the_fermi_level": {"−1.5 to 0 eV": 0.38, "−0.3 to 0 eV": 0.4, "0 to 0.3 eV": 0.37, "0 to 1.5 eV": 0.38}, "shares_at_the_fermi_level_percent": {"In 5p": 65, "In 5s": 24, "Ag 4d": 3, "the rest": 7}, "states_at_the_fermi_level_per_eV_per_atom_of_its_element": {"Ag 4d": 0.043, "In 5s": 0.11, "In 5p": 0.31}}, "ground_state": {"method": "r²SCAN", "program": "our DFT code", "energy_above_hull_meV_per_atom": 53, "magnetic_order": "none"}, "notes_on_the_results": {"notes": ["Within 1.5 eV of the Fermi level the density of states, per eV and atom and averaged over about 0.1 eV, is highest (0.45) at the upper end of that range. Within 1.5 eV of the Fermi level it is lowest (0.32) at +0.90 eV.", "The remaining notes are on the crystal's structure and ground state.", "Another structure of this formula, one built by analogy with a form of Ag₃In₈Ga, in space group Pm-3m, lies 46 meV per atom below the crystal."]}, "run_times": {"this_property": ["Our DFT code, r²SCAN single point with density of states (4 atoms, 484 k-points, 3,200-point k-mesh for the density of states): 29 s on 4 vCPUs (Intel Xeon)."]}}